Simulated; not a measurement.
{"formula": "MgScAlO4", "space_group": "R3m", "property": "surface energy and band edges", "of": {"face": "(1 0 -1 1)", "terminations": ["O, with Al at 0.21 Å, O at 0.42 Å and Sc at 0.81 Å beneath it as cut", "O, with Mg at 0.22 Å beneath it as cut"]}, "method": {"name": "r²SCAN on a slab", "program": "dft"}, "notes": ["The cut breaks 7.4 Sc–O (2.13 Å), 3.7 Al–O (1.87 Å) and 3.7 Mg–O (1.95 Å) bonds per nm², for the two new faces together.", "The slab's two sides differ, so its energy and stress are their means, and any pair of numbers is in the order of the terminations.", "The slab is bare and stoichiometric. A learned potential (PET-OMat) chose its cut.", "The remaining notes are on the crystal's structure and ground state.", "The gap in r²SCAN is typically 20 to 30% too narrow, by our tests."], "caution": "Some of these results are doubtful; see the notes after them.", "structure": {"cell": {"a": 3.241, "c": 24.816}, "sites": [["Mg", "3a", 0, 0, 0], ["Sc", "3a", 0, 0, 0.2125], ["Al", "3a", 0, 0, 0.4301], ["O", "3a", 0, 0, 0.0959], ["O", "3a", 0, 0, 0.355], ["O", "3a", 0, 0, 0.5046], ["O", "3a", 0, 0, 0.9203]], "relaxed_in": "r²SCAN", "starting_structure": "a calculated one from the Materials Project", "slab": {"atoms": 42, "thickness_A": 16.7, "surface_cell": {"a": 3.24, "b": 8.48, "gamma": 101.0}}}, "values": {"mean_surface_energy_J_per_m2": null, "ionisation_energy_eV": null, "electron_affinity_eV": null}, "ground_state": {"method": "r²SCAN", "program": "dft", "energy_above_hull_meV_per_atom": 54, "magnetic_order": "none"}, "notes_on_the_results": {"notes": ["As cut, the slab has an electric field inside, from a polar cut or from charge that passes between its sides, and it wasn't relaxed. Another termination of this face needn't have one. Such a field tilts a slab's levels, and makes its energy depend on its thickness. So its figures are unreliable, and none is given as a value."], "on_the_method": {"known_error": "None applies, since it gives no value."}}, "run_times": {"this_property": ["The learned potential PET-OMat, first guess at the structure, which DFT may not use (7 atoms): 7 s on 4 vCPUs (Intel Xeon).", "The learned potential PET-OMat, screening and relaxations of candidate slabs, 6 runs (at most 128 atoms): from 44 s (1 face) to 4.2 min (13 faces) on 16 vCPUs, summing to 10 min.", "r²SCAN single point, 17 runs: from 24 s (42 atoms, 21 k-points, cell with vacuum) to 3.0 min (56 atoms, 102 k-points, cell with vacuum) on 16 vCPUs (Intel Xeon), summing to 22 min.", "r²SCAN single point, 10 runs: from 10 s (7 atoms, 154 k-points) to 3.5 min (7 atoms, 3,060 k-points) on 4 vCPUs (Intel Xeon), summing to 14 min.", "r²SCAN single point, 3 runs (7 atoms): from 9 s (180 k-points) to 11 s (189 k-points) on 4 vCPUs, summing to 30 s.", "r²SCAN relaxation in a fixed cell, 2 runs (6 k-points, cell with vacuum): 32 s (77 atoms, 6 steps) and 36 s (49 atoms, 5 steps) on 16 vCPUs (Intel Xeon).", "r²SCAN single point with band energies (77 atoms, 12 k-points, bands at 29 k-points, cell with vacuum): 1.9 min on 16 vCPUs (Intel Xeon).", "r²SCAN single point with band energies (7 atoms, 100 k-points, bands at 1 k-point): 5 s on 4 vCPUs (Intel Xeon).", "HSE06 single point with band energies (7 atoms, 100 k-points, bands at 4 k-points): 17 s on 16 vCPUs (Intel Xeon).", "HSE06 single point (49 atoms, 6 k-points, cell with vacuum): 58 s on 16 vCPUs (Intel Xeon).", "Together these used 11 vCPU-hours.", "These runs were for 8 cuts of its faces together."]}}